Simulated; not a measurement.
{"formula": "YAg2Sb2", "space_group": "Cmcm", "property": "optical response and colour of a metal", "method": {"name": "r²SCAN", "program": "dft", "known_error": "In our tests on 21 metals, its reflectance near 633 nm missed the measured one by 4 percentage points in the median, but by 19 to 28 in copper, TiN and AuAl₂, and in an earlier test by 38 in VN."}, "notes": ["The spectrum is that of independent particles, without local fields or spin–orbit coupling. The free electrons' damping isn't calculated, but taken as 0.1 eV. The transitions between bands are smeared by 0.1 eV, and their lifetimes, which would smooth peaks and dips, are left out.", "A reflectance is a flat surface's at normal incidence, and the colour is that of its mirror reflection in daylight. They and ε are means over polarisations. The film is free-standing and has that mean ε, and the sunlight is AM1.5G. The sphere is far smaller than the wavelength, and a value for a range is a mean over photon energy. The dip is the lowest clear local minimum from 390 to 750 nm, and its place is only rough.", "r²SCAN puts the filled d bands of Ag too high, so any transitions from them begin too low, in a true metal by some tenths of an eV.", "The lowest plasmon is taken as the first energy at which ε₁ rises through zero with an ε₂ under 2, or under 5 if that zero is sharp. The strongest peak of energy loss can lie far higher. Over 8 eV ε₁ often grazes zero, so the plasmon can be many eV wide, and another zero could have counted. Its energy hasn't been tested against measurement."], "values": {"unscreened_plasma_energy_of_free_electrons_eV": 4.58, "least_unscreened_plasma_energy_over_polarisations_eV": 2.77, "polarisation_of_plasmon_and_onset": "along c", "lowest_plasmon_eV": 13.12, "interband_onset_eV": null, "reflectance_percent": {"450 nm": 48, "550 nm": 46, "633 nm": 47, "650 nm": 48}, "permittivity_at_633_nm": {"ε1": 0.52, "ε2": 14}, "dip_in_reflectance": {"wavelength_nm": 610, "reflectance_percent": 46}, "interband_ε2": {"0.5 eV": 45, "0.75 eV": 28, "1 eV": 25, "1.25 eV": 21, "1.5 eV": 18, "2 eV": 14, "3 eV": 15, "5 eV": 6.4}, "colour_CIELAB": {"L*": 74, "a*": 0, "b*": -1, "C*": 1}, "sunlight_absorbed_by_an_opaque_piece_percent": 43, "daylight_through_a_10_nm_film_percent": 30, "width_of_hyperbolic_range_eV": 0.0, "absorption_of_a_small_sphere_in_water_um2_per_um3": {"400 to 700 nm": 16, "700 to 1350 nm": 6.6}, "mean_interband_ε2_from_800_to_2500_nm": 26}, "structure": {"cell": {"a": 4.313, "b": 24.993, "c": 4.292}, "sites": [["Y", "4c", 0, 0.1522, 0.25], ["Ag", "4c", 0, 0.5383, 0.25], ["Ag", "4c", 0, 0.9608, 0.25], ["Sb", "4c", 0, 0.3848, 0.25], ["Sb", "4c", 0, 0.7502, 0.25]], "relaxed_in": "r²SCAN", "starting_structure": "a calculated one from the Alexandria database"}, "ground_state": {"method": "r²SCAN", "program": "dft", "energy_above_hull_meV_per_atom": 25, "magnetic_order": "none"}, "notes_on_the_results": {"notes": ["The free electrons' plasma energy is 4.58 eV (5.1 along a, 2.8 along b and 5.4 along c). The plasmon is given for light polarised along c, where the crystal conducts best. That polarisation's ε₁ first rises through zero at 1.92 eV, but with an ε₂ of 10 that is too damped to count as a plasmon. The lowest zero that is sharp, or has little loss, is the plasmon at 13.12 eV.", "For light polarised along c, the ε₂ of the transitions between bands is already over 1 at 0.3 eV, the lowest energy that is looked at, so no onset is given. A clear window, in which it stays under 1 just above the plasmon, is looked for only where the plasmon lies under 5 eV.", "At 633 nm, by axis, ε is 1.1 + 13i along a, −0.34 + 20i along b and 0.83 + 10i along c. Depending on the polarisation, it reflects 45% along a, 54% along b and 41% along c, a contrast of 13 points.", "The absorption of a small sphere of it in water has no strong, clear peak between 0.5 and 5 eV, but rises to 84 μm² per μm³ by 5 eV. The sphere's plasmon needs ε₁ near −3.5 and a small ε₂.", "From 0.49 eV to 2.06 eV, ε₁ is negative for one polarisation and positive for another, and that is the widest of several such stretches. But to count as hyperbolic it has to be larger in size than ε₂ in both, and no such range is 0.05 eV wide. Within that stretch it comes nearest at 0.92 eV, where ε is −25 + 25i along a, 14 + 31i along b and −32 + 30i along c."]}, "run_times": {"this_property": ["r²SCAN single point with independent-particle optics (10 atoms, 256 k-points, 128-point k-mesh for the optics, 157 bands, k·p interpolation between the k-points): 2.4 min on 4 vCPUs (AMD EPYC)."]}}